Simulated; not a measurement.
{"series": "dissociative adsorption, as the site changes (reaction: Si₂H₆(g) → SiH₃* + SiH₃*; crystal: Si; face: (001)-2×1; cover of the other sites: H; site's atoms: Si and Ge)", "what_changes": "the site", "about": "These values are gathered from the members' own records, and the series may have further members that aren't given here. A pair of members is compared in the methods that have both. The methods disagree on it if two put it in opposite orders, each by more than any stated margin, and it's otherwise too close to tell if one is within that margin. Signs are counted likewise. A percentage is null where the mean size is within the margin. Agreement between methods doesn't show that they're right.", "quantities": [{"quantity": "the barrier from the lowest earlier minimum on the surface to the saddle, in eV", "methods_and_checks": [{"for": ["at neighbouring atoms of two dimers in one row (bare Si and bare Ge)"], "about": "Plane-wave PAW DFT on slabs in the DFT code, with no zero-point terms. A learned potential proposed the structures, r²SCAN+rVV10 converged them, and any other method is a single point on those. This sort of step missed our check against measurements. Against 3 measured activation energies of hydrides' and HCl's sticking on Si(001) and Ge(001), with zero-point terms added and the lowest of our mechanisms for each, r²SCAN+rVV10 was off by 0.33 eV on average (98% of their mean size), and too low in each. On the same structures the error was 0.26 eV (77%) in HSE06-D3(BJ), 0.21 eV (62%) in rev-vdW-DF2, 0.19 eV (57%) in RPBE. An apparent activation energy of sticking is only a rough measure of the saddle's energy from the gas. RPBE has no dispersion term, so can put a state that dispersion binds, as it does a large adsorbed molecule, far too high. The methods' agreement is therefore also counted without it."}, {"for": ["at the two atoms of one dimer (bare Si and bare Ge)"], "about": "Plane-wave PAW DFT on slabs in the DFT code, with no zero-point terms. A learned potential proposed the structures, r²SCAN+rVV10 converged them, and any other method is a single point on those. This sort of step missed our check against measurements. Against 3 measured activation energies of hydrides' and HCl's sticking on Si(001) and Ge(001), with zero-point terms added and the lowest of our mechanisms for each, r²SCAN+rVV10 was off by 0.33 eV on average (98% of their mean size), and too low in each. On the same structures the error was 0.26 eV (77%) in HSE06-D3(BJ), 0.21 eV (62%) in rev-vdW-DF2, 0.19 eV (57%) in RPBE. An apparent activation energy of sticking is only a rough measure of the saddle's energy from the gas. RPBE has no dispersion term, so can put a state that dispersion binds, as it does a large adsorbed molecule, far too high. The methods' agreement is therefore also counted without it. A value “on a cluster” is a hybrid's on the slab, corrected to the named method on a cluster that is cut from it, and so isn't independent of that hybrid's."}], "members": [{"member": "at neighbouring atoms of two dimers in one row (bare Si and bare Ge)", "r²SCAN+rVV10": 0.33, "HSE06-D3(BJ)": 0.37, "rev-vdW-DF2": 0.38, "RPBE": 0.44}, {"member": "at the two atoms of one dimer (bare Si and bare Ge)", "r²SCAN+rVV10": 0.66, "CCSD(T) on a cluster": 0.71, "HSE06-D3(BJ)": 0.57, "rev-vdW-DF2": 0.7, "RPBE": 0.82, "ωB97M-V": 0.66}], "agreement": {"margin": 0.03, "all methods but RPBE and CCSD(T) on a cluster": {"on_each_member's_sign": {"agree": 2, "disagree": 0}, "on_each_pair's_order": {"agree": 1, "disagree": 0}}, "all methods": {"on_each_member's_sign": {"agree": 2, "disagree": 0}, "on_each_pair's_order": {"agree": 1, "disagree": 0}}, "HSE06-D3(BJ) against r²SCAN+rVV10": {"on_each_member's_sign": {"agree": 2, "disagree": 0}, "on_each_pair's_order": {"agree": 1, "disagree": 0}, "mean_difference": -0.025, "mean_absolute_difference_as_percent_of_the_mean_size": 13.1, "mean_absolute_difference_in_changes_between_members_as_percent_of_their_mean_size": 39.4}, "rev-vdW-DF2 against r²SCAN+rVV10": {"on_each_member's_sign": {"agree": 2, "disagree": 0}, "on_each_pair's_order": {"agree": 1, "disagree": 0}, "mean_difference": 0.045, "mean_absolute_difference_as_percent_of_the_mean_size": 9.1, "mean_absolute_difference_in_changes_between_members_as_percent_of_their_mean_size": 3.0}, "RPBE against r²SCAN+rVV10": {"on_each_member's_sign": {"agree": 2, "disagree": 0}, "on_each_pair's_order": {"agree": 1, "disagree": 0}, "mean_difference": 0.135, "mean_absolute_difference_as_percent_of_the_mean_size": 27.3, "mean_absolute_difference_in_changes_between_members_as_percent_of_their_mean_size": 15.2}}}, {"quantity": "the largest rise on the whole way from the reactants to the products, any desorption included, in eV", "methods_and_checks": [{"for": ["at neighbouring atoms of two dimers in one row (bare Si and bare Ge)"], "about": "Plane-wave PAW DFT on slabs in the DFT code, with no zero-point terms. A learned potential proposed the structures, r²SCAN+rVV10 converged them, and any other method is a single point on those. This sort of step missed our check against measurements. Against 3 measured activation energies of hydrides' and HCl's sticking on Si(001) and Ge(001), with zero-point terms added and the lowest of our mechanisms for each, r²SCAN+rVV10 was off by 0.33 eV on average (98% of their mean size), and too low in each. On the same structures the error was 0.26 eV (77%) in HSE06-D3(BJ), 0.21 eV (62%) in rev-vdW-DF2, 0.19 eV (57%) in RPBE. An apparent activation energy of sticking is only a rough measure of the saddle's energy from the gas. RPBE has no dispersion term, so can put a state that dispersion binds, as it does a large adsorbed molecule, far too high. The methods' agreement is therefore also counted without it."}, {"for": ["at the two atoms of one dimer (bare Si and bare Ge)"], "about": "Plane-wave PAW DFT on slabs in the DFT code, with no zero-point terms. A learned potential proposed the structures, r²SCAN+rVV10 converged them, and any other method is a single point on those. This sort of step missed our check against measurements. Against 3 measured activation energies of hydrides' and HCl's sticking on Si(001) and Ge(001), with zero-point terms added and the lowest of our mechanisms for each, r²SCAN+rVV10 was off by 0.33 eV on average (98% of their mean size), and too low in each. On the same structures the error was 0.26 eV (77%) in HSE06-D3(BJ), 0.21 eV (62%) in rev-vdW-DF2, 0.19 eV (57%) in RPBE. An apparent activation energy of sticking is only a rough measure of the saddle's energy from the gas. RPBE has no dispersion term, so can put a state that dispersion binds, as it does a large adsorbed molecule, far too high. The methods' agreement is therefore also counted without it. A value “on a cluster” is a hybrid's on the slab, corrected to the named method on a cluster that is cut from it, and so isn't independent of that hybrid's."}], "members": [{"member": "at neighbouring atoms of two dimers in one row (bare Si and bare Ge)", "r²SCAN+rVV10": 0.33, "HSE06-D3(BJ)": 0.37, "rev-vdW-DF2": 0.38, "RPBE": 0.53}, {"member": "at the two atoms of one dimer (bare Si and bare Ge)", "r²SCAN+rVV10": 0.66, "CCSD(T) on a cluster": 0.71, "HSE06-D3(BJ)": 0.57, "rev-vdW-DF2": 0.7, "RPBE": 1.07, "ωB97M-V": 0.66}], "agreement": {"margin": 0.03, "all methods but RPBE and CCSD(T) on a cluster": {"on_each_member's_sign": {"agree": 2, "disagree": 0}, "on_each_pair's_order": {"agree": 1, "disagree": 0}}, "all methods": {"on_each_member's_sign": {"agree": 2, "disagree": 0}, "on_each_pair's_order": {"agree": 1, "disagree": 0}}, "HSE06-D3(BJ) against r²SCAN+rVV10": {"on_each_member's_sign": {"agree": 2, "disagree": 0}, "on_each_pair's_order": {"agree": 1, "disagree": 0}, "mean_difference": -0.025, "mean_absolute_difference_as_percent_of_the_mean_size": 13.1, "mean_absolute_difference_in_changes_between_members_as_percent_of_their_mean_size": 39.4}, "rev-vdW-DF2 against r²SCAN+rVV10": {"on_each_member's_sign": {"agree": 2, "disagree": 0}, "on_each_pair's_order": {"agree": 1, "disagree": 0}, "mean_difference": 0.045, "mean_absolute_difference_as_percent_of_the_mean_size": 9.1, "mean_absolute_difference_in_changes_between_members_as_percent_of_their_mean_size": 3.0}, "RPBE against r²SCAN+rVV10": {"on_each_member's_sign": {"agree": 2, "disagree": 0}, "on_each_pair's_order": {"agree": 1, "disagree": 0}, "mean_difference": 0.305, "mean_absolute_difference_as_percent_of_the_mean_size": 61.6, "mean_absolute_difference_in_changes_between_members_as_percent_of_their_mean_size": 63.6}}}, {"quantity": "the saddle's energy from the gas, in eV", "methods_and_checks": [{"for": ["at neighbouring atoms of two dimers in one row (bare Si and bare Ge)"], "about": "Plane-wave PAW DFT on slabs in the DFT code, with no zero-point terms. A learned potential proposed the structures, r²SCAN+rVV10 converged them, and any other method is a single point on those. This sort of step missed our check against measurements. Against 3 measured activation energies of hydrides' and HCl's sticking on Si(001) and Ge(001), with zero-point terms added and the lowest of our mechanisms for each, r²SCAN+rVV10 was off by 0.33 eV on average (98% of their mean size), and too low in each. On the same structures the error was 0.26 eV (77%) in HSE06-D3(BJ), 0.21 eV (62%) in rev-vdW-DF2, 0.19 eV (57%) in RPBE. An apparent activation energy of sticking is only a rough measure of the saddle's energy from the gas. RPBE has no dispersion term, so can put a state that dispersion binds, as it does a large adsorbed molecule, far too high. The methods' agreement is therefore also counted without it."}, {"for": ["at the two atoms of one dimer (bare Si and bare Ge)"], "about": "Plane-wave PAW DFT on slabs in the DFT code, with no zero-point terms. A learned potential proposed the structures, r²SCAN+rVV10 converged them, and any other method is a single point on those. This sort of step missed our check against measurements. Against 3 measured activation energies of hydrides' and HCl's sticking on Si(001) and Ge(001), with zero-point terms added and the lowest of our mechanisms for each, r²SCAN+rVV10 was off by 0.33 eV on average (98% of their mean size), and too low in each. On the same structures the error was 0.26 eV (77%) in HSE06-D3(BJ), 0.21 eV (62%) in rev-vdW-DF2, 0.19 eV (57%) in RPBE. An apparent activation energy of sticking is only a rough measure of the saddle's energy from the gas. RPBE has no dispersion term, so can put a state that dispersion binds, as it does a large adsorbed molecule, far too high. The methods' agreement is therefore also counted without it. A value “on a cluster” is a hybrid's on the slab, corrected to the named method on a cluster that is cut from it, and so isn't independent of that hybrid's."}], "members": [{"member": "at neighbouring atoms of two dimers in one row (bare Si and bare Ge)", "r²SCAN+rVV10": -0.14, "HSE06-D3(BJ)": -0.29, "rev-vdW-DF2": -0.29, "RPBE": 0.53}, {"member": "at the two atoms of one dimer (bare Si and bare Ge)", "r²SCAN+rVV10": 0.14, "CCSD(T) on a cluster": 0.14, "HSE06-D3(BJ)": -0.13, "rev-vdW-DF2": 0.18, "RPBE": 1.07, "ωB97M-V": 0.02}], "agreement": {"margin": 0.03, "all methods but RPBE and CCSD(T) on a cluster": {"on_each_member's_sign": {"agree": 1, "disagree": 1}, "on_each_pair's_order": {"agree": 1, "disagree": 0}}, "all methods": {"on_each_member's_sign": {"agree": 0, "disagree": 2}, "on_each_pair's_order": {"agree": 1, "disagree": 0}}, "HSE06-D3(BJ) against r²SCAN+rVV10": {"on_each_member's_sign": {"agree": 1, "disagree": 1}, "on_each_pair's_order": {"agree": 1, "disagree": 0}, "mean_difference": -0.21, "mean_absolute_difference_as_percent_of_the_mean_size": 150.0, "mean_absolute_difference_in_changes_between_members_as_percent_of_their_mean_size": 42.9}, "rev-vdW-DF2 against r²SCAN+rVV10": {"on_each_member's_sign": {"agree": 2, "disagree": 0}, "on_each_pair's_order": {"agree": 1, "disagree": 0}, "mean_difference": -0.055, "mean_absolute_difference_as_percent_of_the_mean_size": 67.9, "mean_absolute_difference_in_changes_between_members_as_percent_of_their_mean_size": 67.9}, "RPBE against r²SCAN+rVV10": {"on_each_member's_sign": {"agree": 1, "disagree": 1}, "on_each_pair's_order": {"agree": 1, "disagree": 0}, "mean_difference": 0.8, "mean_absolute_difference_as_percent_of_the_mean_size": 571.4, "mean_absolute_difference_in_changes_between_members_as_percent_of_their_mean_size": 92.9}}}, {"quantity": "the adsorption energy, in eV", "methods_and_checks": [{"for": ["at neighbouring atoms of two dimers in one row (bare Si and bare Ge)"], "about": "Plane-wave PAW DFT on slabs in the DFT code, with no zero-point terms. A learned potential proposed the structures, r²SCAN+rVV10 converged them, and any other method is a single point on those. This sort of step missed our check against measurements. Against 3 measured activation energies of hydrides' and HCl's sticking on Si(001) and Ge(001), with zero-point terms added and the lowest of our mechanisms for each, r²SCAN+rVV10 was off by 0.33 eV on average (98% of their mean size), and too low in each. On the same structures the error was 0.26 eV (77%) in HSE06-D3(BJ), 0.21 eV (62%) in rev-vdW-DF2, 0.19 eV (57%) in RPBE. An apparent activation energy of sticking is only a rough measure of the saddle's energy from the gas. RPBE has no dispersion term, so can put a state that dispersion binds, as it does a large adsorbed molecule, far too high. The methods' agreement is therefore also counted without it."}, {"for": ["at the two atoms of one dimer (bare Si and bare Ge)"], "about": "Plane-wave PAW DFT on slabs in the DFT code, with no zero-point terms. A learned potential proposed the structures, r²SCAN+rVV10 converged them, and any other method is a single point on those. This sort of step missed our check against measurements. Against 3 measured activation energies of hydrides' and HCl's sticking on Si(001) and Ge(001), with zero-point terms added and the lowest of our mechanisms for each, r²SCAN+rVV10 was off by 0.33 eV on average (98% of their mean size), and too low in each. On the same structures the error was 0.26 eV (77%) in HSE06-D3(BJ), 0.21 eV (62%) in rev-vdW-DF2, 0.19 eV (57%) in RPBE. An apparent activation energy of sticking is only a rough measure of the saddle's energy from the gas. RPBE has no dispersion term, so can put a state that dispersion binds, as it does a large adsorbed molecule, far too high. The methods' agreement is therefore also counted without it. A value “on a cluster” is a hybrid's on the slab, corrected to the named method on a cluster that is cut from it, and so isn't independent of that hybrid's."}], "members": [{"member": "at neighbouring atoms of two dimers in one row (bare Si and bare Ge)", "r²SCAN+rVV10": -0.47, "HSE06-D3(BJ)": -0.66, "rev-vdW-DF2": -0.67, "RPBE": 0.09}, {"member": "at the two atoms of one dimer (bare Si and bare Ge)", "r²SCAN+rVV10": -0.52, "CCSD(T) on a cluster": -0.57, "HSE06-D3(BJ)": -0.7, "rev-vdW-DF2": -0.51, "RPBE": 0.25, "ωB97M-V": -0.64}], "agreement": {"margin": 0.03, "all methods but RPBE and CCSD(T) on a cluster": {"on_each_member's_sign": {"agree": 2, "disagree": 0}, "on_each_pair's_order": {"agree": 0, "disagree": 1}}, "all methods": {"on_each_member's_sign": {"agree": 0, "disagree": 2}, "on_each_pair's_order": {"agree": 0, "disagree": 1}}, "HSE06-D3(BJ) against r²SCAN+rVV10": {"on_each_member's_sign": {"agree": 2, "disagree": 0}, "on_each_pair's_order": {"agree": 1, "disagree": 0}, "mean_difference": -0.185, "mean_absolute_difference_as_percent_of_the_mean_size": 37.4, "mean_absolute_difference_in_changes_between_members_as_percent_of_their_mean_size": 20.0}, "rev-vdW-DF2 against r²SCAN+rVV10": {"on_each_member's_sign": {"agree": 2, "disagree": 0}, "on_each_pair's_order": {"agree": 0, "disagree": 1}, "mean_difference": -0.095, "mean_absolute_difference_as_percent_of_the_mean_size": 21.2, "mean_absolute_difference_in_changes_between_members_as_percent_of_their_mean_size": 420.0}, "RPBE against r²SCAN+rVV10": {"on_each_member's_sign": {"agree": 0, "disagree": 2}, "on_each_pair's_order": {"agree": 0, "disagree": 1}, "mean_difference": 0.665, "mean_absolute_difference_as_percent_of_the_mean_size": 134.3, "mean_absolute_difference_in_changes_between_members_as_percent_of_their_mean_size": 420.0}}}, {"quantity": "the reaction energy, in eV", "methods_and_checks": [{"for": ["at neighbouring atoms of two dimers in one row (bare Si and bare Ge)"], "about": "Plane-wave PAW DFT on slabs in the DFT code, with no zero-point terms. A learned potential proposed the structures, r²SCAN+rVV10 converged them, and any other method is a single point on those. This sort of step missed our check against measurements. Against 3 measured activation energies of hydrides' and HCl's sticking on Si(001) and Ge(001), with zero-point terms added and the lowest of our mechanisms for each, r²SCAN+rVV10 was off by 0.33 eV on average (98% of their mean size), and too low in each. On the same structures the error was 0.26 eV (77%) in HSE06-D3(BJ), 0.21 eV (62%) in rev-vdW-DF2, 0.19 eV (57%) in RPBE. An apparent activation energy of sticking is only a rough measure of the saddle's energy from the gas. RPBE has no dispersion term, so can put a state that dispersion binds, as it does a large adsorbed molecule, far too high. The methods' agreement is therefore also counted without it."}, {"for": ["at the two atoms of one dimer (bare Si and bare Ge)"], "about": "Plane-wave PAW DFT on slabs in the DFT code, with no zero-point terms. A learned potential proposed the structures, r²SCAN+rVV10 converged them, and any other method is a single point on those. This sort of step missed our check against measurements. Against 3 measured activation energies of hydrides' and HCl's sticking on Si(001) and Ge(001), with zero-point terms added and the lowest of our mechanisms for each, r²SCAN+rVV10 was off by 0.33 eV on average (98% of their mean size), and too low in each. On the same structures the error was 0.26 eV (77%) in HSE06-D3(BJ), 0.21 eV (62%) in rev-vdW-DF2, 0.19 eV (57%) in RPBE. An apparent activation energy of sticking is only a rough measure of the saddle's energy from the gas. RPBE has no dispersion term, so can put a state that dispersion binds, as it does a large adsorbed molecule, far too high. The methods' agreement is therefore also counted without it. A value “on a cluster” is a hybrid's on the slab, corrected to the named method on a cluster that is cut from it, and so isn't independent of that hybrid's."}], "members": [{"member": "at neighbouring atoms of two dimers in one row (bare Si and bare Ge)", "r²SCAN+rVV10": -2.57, "HSE06-D3(BJ)": -2.81, "rev-vdW-DF2": -2.51, "RPBE": -1.85}, {"member": "at the two atoms of one dimer (bare Si and bare Ge)", "r²SCAN+rVV10": -2.41, "CCSD(T) on a cluster": -2.55, "HSE06-D3(BJ)": -2.6, "rev-vdW-DF2": -2.16, "RPBE": -1.54, "ωB97M-V": -2.55}], "agreement": {"margin": 0.03, "all methods but RPBE and CCSD(T) on a cluster": {"on_each_member's_sign": {"agree": 2, "disagree": 0}, "on_each_pair's_order": {"agree": 1, "disagree": 0}}, "all methods": {"on_each_member's_sign": {"agree": 2, "disagree": 0}, "on_each_pair's_order": {"agree": 1, "disagree": 0}}, "HSE06-D3(BJ) against r²SCAN+rVV10": {"on_each_member's_sign": {"agree": 2, "disagree": 0}, "on_each_pair's_order": {"agree": 1, "disagree": 0}, "mean_difference": -0.215, "mean_absolute_difference_as_percent_of_the_mean_size": 8.6, "mean_absolute_difference_in_changes_between_members_as_percent_of_their_mean_size": 31.3}, "rev-vdW-DF2 against r²SCAN+rVV10": {"on_each_member's_sign": {"agree": 2, "disagree": 0}, "on_each_pair's_order": {"agree": 1, "disagree": 0}, "mean_difference": 0.155, "mean_absolute_difference_as_percent_of_the_mean_size": 6.2, "mean_absolute_difference_in_changes_between_members_as_percent_of_their_mean_size": 118.8}, "RPBE against r²SCAN+rVV10": {"on_each_member's_sign": {"agree": 2, "disagree": 0}, "on_each_pair's_order": {"agree": 1, "disagree": 0}, "mean_difference": 0.795, "mean_absolute_difference_as_percent_of_the_mean_size": 31.9, "mean_absolute_difference_in_changes_between_members_as_percent_of_their_mean_size": 93.8}}}]}